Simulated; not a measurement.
{"kind": "the pinning of a ferroelectric domain wall by a point defect", "material": "Hf₀.₅Zr₀.₅O₂ (ordered, in planes that alternate along c)", "phase": "the polar orthorhombic phase (Pca2₁), with its long axis a, its polar and spacer layers of oxygen stacked along b, and its polar axis c. Its non-polar parent is taken as the cubic fluorite", "condition": "on its own relaxed lattice", "wall": "180° wall on (010), with the tetragonal pattern kept and the polar layers in register", "domains": "B is A under the operation (−a,b,−c) about a cation's site of the cubic fluorite. The tetragonal pattern is the oxygen columns' alternating shift along a.", "route": "As the wall moves, each oxygen stays within its own tetrahedron of cations.", "defect": "Y in place of Hf paired with a vacancy of O, with a charge of +1", "site": "at (0, 0, 0) and (0.25, −0.25, −0.25) of the non-polar parent's cell. The oxygen's site has 3 cation neighbours in A and 3 in B", "method": "Plane-wave PAW DFT at 0 K, with no applied field and no zero-point energy, in our DFT code, whose builds are named with the runs below. The main method is r²SCAN+rVV10, on whose forces the structures were relaxed. The periodic cell has 216 sites and two walls, and is 45 Å long. Its vectors are held at the clean cell's, midway through a step. The defect repeats every 7.3 Å along the wall, one to 53 Å², and every energy is for that area. A uniform background balances its charge, with no correction. Its images make a charged sheet, whose field can attract a wall that is more polarisable than a domain. One wall was put at 4 places, 5.0 Å apart. At each, the defect began on its own site, wherever the switching had carried that, and its diffusion wasn't searched. Deep in a domain the defect lies 13.3 Å or more from either wall. Each time DFT relaxed it, the learned potential PET-MAD then relaxed 11 shaken copies, and DFT tried the lowest other forms that it found, and those from the wall's other places, if any. PET-MAD also relaxed up to 22 starts each time with one nearby oxygen moved by about 1 Å. DFT tried up to three low forms from those, and any like forms from the other places, short of a hop, which lowered none of the structures. Switching carries one part of the defect along, and a wall that leaves it behind wasn't calculated. A wall's stated distance leaves out any slide or lean of under a fifth of a step. At its lowest place, the host's moves and any empty site count from a clean cell whose wall lies only about there, which can shift them by 0.1 Å or more. A climbing elastic band joins each place to the next. It began on the clean wall's path, and on another too where PET-MAD found a lower one from other orders of the moving rows. The values in r²SCAN, PBEsol, LDA and HSE06 are single points on the main method's structures, stretched to each one's own lattice, which tend to agree better than separate relaxations would. At this wall the LDA can favour the form halfway through a step, where it usually has no point. So its barriers, which count from a band's ends, can lie far under its highest climbs, as they did by 21 to 69% in three alloys that are rich in Zr. Our DFT code's energies are on a shifted 2×2×1 k-mesh, at a cutoff of 540 eV (510 in HSE06). Its search for lower electronic states was on for each of those points, which were closed shells, without spin.", "numerical_checks": "For 55 cases in AlN, GaN and ZnO, a cell of 1.5 or 2 times the area, with longer columns, changed 54 bindings by 0.012 eV on average (7% of their mean size, and 0.15 eV at most, though some under 0.04 eV rose by half or more), and one by 0.22 eV, or 46% (GaN's N vacancy with a charge of +3, which took another form in the wider cell). But the barrier through the defect, less the clean wall's, fell in 46 of the 47 that have one, on average by about 100% of its mean size, and in nine enough to change its sign. For three defects in PbTiO₃, at 2.25 times the area, those two changes were 27% and 87%. For six at HfO₂'s Pbca wall, at twice the area, they were 7% and 104%, and for a charged vacancy the second changed sign. At another of HfO₂'s (010) walls three bindings fell by 8 to 38%, most for a charged vacancy that had held the wall partway through a step. So barriers, and such bindings, hold only for the cell that is named. Other walls of fluorites, and the niobates, hadn't been compared so. In 16 cases VASP's bindings on the same structures differed by 4% on average. Three times as many shaken copies changed none of 15 defects in AlN, HfO₂ and PbTiO₃ by over 1 meV, but shakes can miss a lower form altogether. Only fluorites can have had such starts, and the method says if they did. ", "lab_check": "No measured wall energy, barrier or binding energy was found for HfO₂ or ZrO₂, so these values are unchecked. Of the first twelve 180° walls calculated in Hf₀.₅Zr₀.₅O₂, the main method's lowest is the one that is locally Pbca, which is the one that has been imaged (PMC8814215). That is a weak test, since earlier calculations agree. A preprint's line scans find more La at two of HfO₂'s walls than in the domains (arXiv:2603.15041), and our mark, set beforehand, was that La paired with a vacancy binds by over 0.05 eV at more than half of the walls. It does so at four of the six that were calculated, one of them by only 0.07 eV, and the other two give no binding, since the vacancy hops. That too is weak, as it tests only a sign, and our rule for telling a hop was settled after those runs.", "doubts": ["Some of these results are doubtful; see the notes after them."], "frame": "The wall lies in the xy plane, with the domain A above it and B below, and a step moves it upwards, so that B grows. From the non-polar parent, A's cations are shifted against its anions towards +x, and B's towards −x, and at a 90° wall both towards +z as well. A row is a line of atoms along x.", "energy_deep_in_B_less_that_deep_in_A_eV": {"r²SCAN+rVV10": -0.067, "r²SCAN": -0.076, "PBEsol": -0.062, "LDA": -0.052, "HSE06": -0.05}, "clean_wall's_barrier_eV": {"r²SCAN+rVV10": 0.141, "r²SCAN": 0.158, "PBEsol": 0.127, "LDA": 0.08, "HSE06": 0.145}, "as_the_wall_passes": {"states": ["defect deep in A", "wall 8.3 Å below the pair's middle", "top of band 1", "wall 2.2 Å below the pair's middle, after a hop", "top of band 2", "wall 6.9 Å above the pair's middle", "defect deep in B"], "energies_eV": {"r²SCAN+rVV10": [0.0, -0.041, -0.023, -1.787, -0.068, -0.083, -0.067], "r²SCAN": [0.0, -0.027, 0.007, -1.646, -0.057, -0.086, -0.076], "PBEsol": [0.0, -0.027, 0.007, -1.648, -0.045, -0.07, -0.062], "LDA": [0.0, -0.048, -0.044, -1.852, -0.075, -0.069, -0.052], "HSE06": [0.0, -0.023, 0.018, -1.599, -0.043, -0.064, -0.05]}}, "in_r²SCAN+rVV10": {"clean_wall_energy_mJ_per_m2": 368, "single_domain": {"lattice_Å": {"a": 5.251, "b": 5.039, "c": 5.063}, "change_of_polarisation_as_the_wall_passes_by_Berry_phases_µC_per_cm2": 107.8}, "deep_in_A": {"Y in place of Hf": {"distances_to_the_nearest_counter_ions_Å": [2.19, 2.21, 2.22, 2.26, 2.27, 2.28, 2.67, 3.58], "Bader_charge": 2.24}, "a vacancy of O": {"distances_of_the_nearest_counter_ions_from_the_empty_site_Å": [2.14, 2.25, 2.43, 3.3]}, "from_the_first_part_to_the_second_Å": [-1.82, 0.58, -0.96], "furthest_move_of_a_host_atom": "O, by 0.57 Å"}, "deep_in_B": {"Y in place of Hf": {"distances_to_the_nearest_counter_ions_Å": [2.17, 2.21, 2.23, 2.27, 2.27, 2.28, 2.86, 3.49], "Bader_charge": 2.22}, "a vacancy of O": {"distances_of_the_nearest_counter_ions_from_the_empty_site_Å": [2.1, 2.31, 2.34, 3.26]}, "from_the_first_part_to_the_second_Å": [-0.78, 0.87, -1.74], "furthest_move_of_a_host_atom": "O, by 0.41 Å"}, "at_the_lowest_of_the_wall's_places": {"note": "The defect has left its named site here."}}, "from_the_last_filled_level_to_the_first_empty_one_on_the_k-mesh_deep_in_A_deep_in_B_and_at_the_lowest_place_eV": {"about": "The charged sheet bends the bands across this cell, which can narrow these by 1 eV or more, and in a squat cell its images can widen them. So they're neither the crystal's gap nor a lone defect's level.", "r²SCAN+rVV10": [3.48, 3.19, 3.72], "HSE06": [4.5, 4.21, 4.8], "with_the_walls_and_no_defect": {"r²SCAN+rVV10": 4.5, "HSE06": 5.62}}, "structure_in_r²SCAN+rVV10": {"about": "The atoms within 3.9 Å of the first-named part of the defect at the lowest of the wall's places, in Å from it. It has hopped there, and a vacancy's centre is still its old site.", "atoms": ["Y 0.000 0.000 0.000", "O -1.364 -1.262 1.230", "O 1.302 1.206 1.415", "O 1.190 -1.574 1.274", "O -1.309 1.382 1.405", "O 1.688 -1.179 -1.184", "O 1.250 1.555 -1.323", "O -1.398 1.387 -1.364", "O -1.358 -1.596 -1.291", "Zr 2.472 -0.213 2.479", "Zr 2.392 0.086 -2.569", "Zr 2.576 2.476 0.128", "Hf -0.103 -2.516 2.559", "Zr -2.580 -0.190 2.521", "Zr -2.643 2.472 0.147", "Hf -0.030 2.687 2.460", "Hf 0.003 2.482 -2.684", "O 0.685 -0.764 3.523", "Zr 2.420 -2.779 0.147", "Zr -2.702 -0.001 -2.539", "Zr -2.487 -2.775 0.128", "Hf -0.137 -2.721 -2.558"]}, "notes_on_the_results": {"doubts": ["In 1 of the 7 states, which are marked below, an atom has entered the vacancy's cage of counter-ions or gone over halfway to its site, or lies over 1.8 Å off the clean wall's path. Their energies include that hop, so no binding, barrier or difference between the domains is given that would rest on them.", "At 1 of its places the flat wall was no minimum, and all or part of it moved with no barrier."]}, "run_times": ["r²SCAN+rVV10 relaxation of the unit cell in our DFT code, with starts or steps proposed by the learned potential PET-MAD, and its Berry phases (12 atoms): 55 s on 8 vCPUs (AMD EPYC).", "r²SCAN+rVV10 relaxations and elastic bands of a clean wall in our DFT code, with starts or steps proposed by the learned potential PET-MAD (108 atoms): 3,581 s on 8 vCPUs (AMD EPYC).", "r²SCAN+rVV10 single points in our DFT code, with a search for lower electronic states (108 atoms): 784 s on 8 vCPUs (AMD EPYC).", "r²SCAN+rVV10 relaxations and elastic bands of the clean wall in the defect's cell, in our DFT code, with starts or steps proposed by the learned potential PET-MAD (216 atoms): 1,965 s on 32 vCPUs (AMD EPYC).", "r²SCAN+rVV10 relaxations of the defect with the wall at one place, in our DFT code, with starts or steps proposed by the learned potential PET-MAD, 6 runs (215 atoms): 469 to 814 s each on 16 vCPUs (AMD EPYC).", "r²SCAN+rVV10 relaxations in our DFT code, where the defect's forms at the wall's places differed, from each other's (215 atoms): 1,366 s on 16 vCPUs (AMD EPYC).", "a search by the learned potential PET-MAD for forms of the defect with one anion moved far, and r²SCAN+rVV10 relaxations in our DFT code of any low ones, 6 runs (215 atoms): 235 to 1,001 s each on 16 vCPUs (AMD EPYC, Intel Xeon).", "r²SCAN+rVV10 elastic bands of one step of the wall, in our DFT code, with starts or steps proposed by the learned potential PET-MAD, 2 runs (215 atoms): 2,061 to 3,092 s each on 16 vCPUs (AMD EPYC).", "r²SCAN+rVV10 single points in our DFT code, with a search for lower electronic states, 2 runs (215 to 216 atoms): 1,004 to 1,707 s each on 16 vCPUs (AMD EPYC).", "r²SCAN relaxation of the unit cell in our DFT code, with starts or steps proposed by the learned potential PET-MAD, and its Berry phases (12 atoms): 61 s on 8 vCPUs (AMD EPYC).", "r²SCAN single points in our DFT code, with a search for lower electronic states, 2 runs (215 to 216 atoms): 987 to 4,082 s each on 16 vCPUs (AMD EPYC, Intel Xeon).", "PBEsol relaxation of the unit cell in our DFT code, with starts or steps proposed by the learned potential PET-MAD, and its Berry phases (12 atoms): 62 s on 8 vCPUs (AMD EPYC).", "PBEsol single points in our DFT code, with a search for lower electronic states, 2 runs (215 to 216 atoms): 329 to 338 s each on 16 vCPUs (AMD EPYC, Intel Xeon).", "LDA relaxation of the unit cell in our DFT code, with starts or steps proposed by the learned potential PET-MAD, and its Berry phases (12 atoms): 55 s on 8 vCPUs (AMD EPYC).", "LDA single points in our DFT code, with a search for lower electronic states, 2 runs (215 to 216 atoms): 239 to 477 s each on 16 vCPUs (AMD EPYC, Intel Xeon).", "HSE06 relaxation of the unit cell in our DFT code, with starts or steps proposed by the learned potential PET-MAD (12 atoms): 60 s on 8 vCPUs (AMD EPYC).", "HSE06 single points in our DFT code, with a search for lower electronic states (216 atoms): 147 s on one H200.", "HSE06 single points in our DFT code, with a search for lower electronic states (215 atoms): 6,284 s on 32 vCPUs (AMD EPYC)."]}